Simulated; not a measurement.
{"formula": "Cu3N", "space_group": "Pm-3m", "property": "relaxed structure and ground state", "method": {"name": "HSEsol", "program": "dft", "in_general": "The crystal is relaxed with density functional theory in a plane-wave PAW code, using HSEsol, a hybrid of PBEsol with a quarter of exact exchange at short range, with spin. DFT starts from a learned potential's guess (PET-MAD or PET-OMat) where that lies near the starting structure, and from the starting structure too where the guess goes far. A few collinear magnetic orders are tried wherever a moment survives, and the relaxation keeps the starting symmetry unless such an order lowers it. All this is at 0 K, for perfectly ordered crystals, without zero-point energy, spin–orbit coupling, a Hubbard U or long-range dispersion forces. Here r²SCAN relaxes each crystal first and searches its magnetic orders. HSEsol then relaxes it again on a coarser k-mesh, and its energy is corrected to the usual mesh by the change that r²SCAN shows between the two. In HSE06, where we tested it, that leaves an error of about 2 meV per atom in an insulator, and up to 20 in a metal. Where both functionals give a crystal no moments and a gap of over 0.15 eV, and r²SCAN shows that the coarser mesh displaces its structure, that is corrected in the same way.", "caveats": ["HSEsol keeps HSE06's screening length, which HSE06's authors chose partly by its agreement with 13 solids' measured band gaps, and this crystal may have been among them."]}, "structure": {"cell": {"a": 3.775}, "sites": [["Cu", "3c", 0, 0.5, 0.5], ["N", "1b", 0.5, 0.5, 0.5]], "relaxed_in": "HSEsol", "starting_structure": "a measured one from the Crystallography Open Database", "before_relaxation": {"space_group": "Pm-3m", "cell": {"a": 3.814}, "sites": [["Cu", "3c", 0, 0.5, 0.5], ["N", "1b", 0.5, 0.5, 0.5]]}}, "values": {"volume_Å3_per_atom": 13.45, "density_g_per_cm3": 6.32, "formation_energy_eV_per_atom": 0.174, "band_gap_eV": 0.8, "least_direct_gap_eV": 1.54, "magnetic_order": "none"}, "measured": ["Measured at an unlisted temperature: a = 3.814 Å (Zachwieja and Jacobs, Journal of the Less-Common Metals 161, 175, 1990; COD 1536894). The relaxed volume is 3.0% smaller."], "notes_on_the_results": {"notes": ["Relaxed Cu₃N: space group Pm-3m, 4 atoms in the primitive cell, 13.45 Å³ per atom, 6.32 g/cm³", "Neighbours: Cu has 2 N at 1.89 Å (180° apart) and 8 Cu at 2.67 Å. N has 6 Cu at 1.89 Å [NCu₆ octahedron].", "Formation energy: 0.174 eV per atom, from fcc Cu (space group Fm-3m) and N₂ molecules.", "Magnetism: no moments. No lower state with moments came from a search in r²SCAN, or from a start with high spins in HSEsol.", "r²SCAN had relaxed the crystal to 13.58 Å³ per atom.", "Band gap (HSEsol): 0.80 eV, indirect, from R to M. The least direct gap is 1.54 eV, at a point near k = (0.5, 0.5, 0.25). On this structure r²SCAN's gap is 0.20 eV, and its least direct gap is 0.78 eV. Here k is in the reciprocal axes of the conventional cell."]}, "run_times": {"this_calculation": ["r²SCAN single point, 7 runs (4 atoms): from 3 s (128 k-points) to 5 s (686 k-points) on 4 vCPUs (AMD EPYC), summing to 29 s.", "r²SCAN relaxation (4 atoms, 500 k-points, 5 steps): 5 s on 4 vCPUs (AMD EPYC).", "HSEsol single point, 5 runs (4 atoms): from 4 s (256 k-points) to 13 s (128 k-points, spin-polarised) on 16 vCPUs, summing to 45 s.", "PBEsol+U single point (4 atoms, 54 k-points, spin-polarised): 3 s on 4 vCPUs (AMD EPYC).", "HSEsol relaxation (4 atoms, 128 k-points, 4 steps): 53 s on 16 vCPUs (AMD EPYC).", "r²SCAN single point with band energies, 2 runs (4 atoms, 500 k-points): 3 s (bands at 13 k-points) and 4 s (bands at 85 k-points) on 4 vCPUs (AMD EPYC).", "HSEsol single point with band energies (4 atoms, 256 k-points, bands at 1 k-point): 7 s on 16 vCPUs (AMD EPYC).", "Together these used 31 vCPU-minutes."]}}